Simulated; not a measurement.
{"title": "HBr replacing H on (*Ge)(*GeH)₂GeH, on Ge(110), with one H on each top Ge atom", "sort": "exchange of an end group", "process": "chemical etching, by neutral molecules or atoms in a vacuum, with no ions, light or solvent", "equation": "(*Ge)(*GeH)₂GeH + HBr(g) → (*Ge)(*GeH)₂GeBr + H₂(g)", "notation": "A star marks an atom that is bound to the rest of the solid, a dot a dangling bond, and (g) one molecule or atom in the gas.", "surface": "Ge(110), with one H on each top Ge atom.", "molecules": ["HBr, hydrogen bromide"], "series": [{"series": "A molecule breaks one of a surface atom's bonds (the proton's relay: none; the surface: Ge(110), with one H on each top Ge atom; the site: 1; the bond: to H; the atom's end groups: H; the atom's bonds to the solid: 3)", "what_changes": "the etchant", "here": "HBr"}, {"series": "A molecule breaks one of a surface atom's bonds (the etchant: HBr; the proton's relay: none; the atom's end groups: H; the atom's bonds to the solid: 3; the kind of bond: an end group's)", "what_changes": "the surface and its site", "here": "Ge(110), with one H on each top Ge atom; site 1; (*Ge)(*GeH)₂GeH; bond to H"}], "method": {"slab": "The slab was cut from the bulk crystal, with 5 atomic layers and an H-capped back. The lowest layer and its H are held. For this record DFT relaxed all but the 24 held atoms of the slab's 84 (Ge₆₀H₂₄), in a periodic cell of 12.00 by 11.31 Å at 90° (1.36 nm²) that is 27.5 Å high. The cell's sides and the held atoms' places were set beforehand, with our DFT code, another plane-wave PAW code.", "dft": "Plane-wave PAW DFT in VASP 6.6.1, with a cutoff of 500 eV, a 2×2 mesh of k-points shifted from Γ by 0.5 and 0.5 of a step, Gaussian smearing of 0.01 eV and a dipole correction. Each gas is one molecule in a box, at the same cutoff. The PAW datasets are VASP's Br_GW, Ge_GW, Ge_d and H_GW, whose projectors are applied in real space on slabs. Of an element's two, the one with the d shell as valence is for its atoms in the bonds that the search named, those that leave, those bound to N, O or F before the step, and a gas's. Structures were converged on r²SCAN+rVV10's own forces, to 0.03 eV/Å unless a doubt says otherwise, by our optimiser, in which a learned potential only chooses the next point. Each energy is then a single point from a fresh start, with its total moment held at a whole number. Where a closed shell on a slab had orbitals that polarise easily, or a narrow gap, a start with opposed moments was tried too, and a triplet if that won, if the gap was narrow or, in r²SCAN+rVV10, if one atom had filled and empty levels close together. A molecule with a small gap was tried at other total moments. Other methods began from r²SCAN+rVV10's moments, and on a slab kept an open shell's total. The lowest state is given, and that search can miss a lower one. The values in HSE06-D3(BJ), rev-vdW-DF2 and RPBE are such single points on r²SCAN+rVV10's structures, and not those methods' own minima or saddles. RPBE has no dispersion term, so can put a state that dispersion binds, as it does a large adsorbed molecule, far too high. Short launches in RPBE start each run, seed its spins, and print the charges of r²SCAN+rVV10's orbitals, which they then hold still. Their energies and forces, of which VASP can warn, aren't used. HSE06's exact exchange is on VASP's coarser grid (PRECFOCK = Fast), which by an estimate puts about 1% of such cases off by 0.02 to 0.05 eV, or over 10% of a small value.", "search": "Paths were searched with the potential PET-MAD (PET-MAD-S 1.6, learned from r²SCAN without spin), with D3(BJ) added. From 1 choice of reacting atoms it relaxed 112 poses with the bonds half made, tried to climb from 16 of them to saddles, and drove the bonds from 10 other starts, and found 26 paths, repeats included. 5 of the lowest paths were then tried in DFT. The record gives one that runs downhill from the gas if there is one, and otherwise the lowest, preferring those without side reactions. Each saddle has a negative curvature in DFT, and was followed down on both sides. A lower path, or another reaction altogether, may exist. Any barrier between the gas and the path's start wasn't searched for in DFT. Beside those counts, a second search from 30 new starts, with another learned potential, offered DFT two further paths. The lowest product was also sought by a second search, from new starts.", "clusters": "A value “on a cluster” is the slab's in HSE06-D3(BJ), plus the named method's less HSE06-D3(BJ)'s on H11BrGe4, which is cut from each structure around the reacting atoms, with H on its 7 cut bonds. A gas is its own cluster. Those runs are PySCF's, all-electron and scalar-relativistic (X2C), with density fitting and no counterpoise correction. The functionals are in x2c-TZVPPall with added diffuse functions, and the VV10 and rVV10 terms are evaluated on densities that were converged without them. CCSD(T) is on restricted Hartree–Fock orbitals in x2c-TZVPPall, with a frozen core, and without the empty natural orbitals that MP2 and HSE06 hardly fill. MP2 adds those orbitals and the step to x2c-QZVPPall with diffuse functions, without extrapolating. Whatever the cluster leaves out, such as most of a molecule's binding by dispersion, stays the hybrid's. As a test of the cut, the change from r²SCAN+rVV10 to HSE06-D3(BJ) in the barrier differs by 0.02 eV between cluster and slab, or 2% of that value. In six steps of deposition, ωB97M-V's values on a cluster lay a mean 0.07 eV (6%) from its values on the whole slab in our DFT code, mostly binding more, and 0.19 eV (25%) for one adsorption.", "zero_point_terms": "They are harmonic, from the vibrations of 9 atoms at and around the reacting bonds, with all the others held. DFT's are from central differences of 0.03 Å, which soften the turning of an X–H, so that a free H₂'s or HF's reads up to about 200i cm⁻¹. "}, "known_errors": ["Where 17 saddles from the same search were set against experiments, mostly for small molecules on silicon and metals, r²SCAN+rVV10's energy from the gas was off by 0.38 eV on average (70% of their mean size), and too low in 16. Against seven measured activation energies of eliminations from silanes, halodisilanes and germanes in the gas, r²SCAN+rVV10 with zero-point terms was off by 0.18 eV on average (8%), and missed our mark on the changes between like reactions (0.28 eV off, or about 100% of their mean size). On those molecules ωB97M-V (7%) and CCSD(T) (5%) met our marks. The highest step of one atom's removal didn't predict the measured activation energies of eight whole etches of Si and SiO₂, and missed our mark. Three of those, all by halogens or their atoms, had a stage for which no path to a stable product was found, and the other five were off by 0.8 eV on average (about 80%). These checks, and any counts of repeated searches, are from calculations in our DFT code, another code. The quickest 26 of 28 steps that were searched afresh in both codes had the same sort of outcome, though in one a search found only a part of the path. Their r²SCAN+rVV10 barriers and other energies differed by a mean 0.018 eV (under 2%), and by at most 0.05 eV but for two reaction energies (0.13 and 0.28 eV), whose searches probably found different products. The other 2 weren't compared.", "In a random 44 steps with a whole barrier, a harder search from another seed moved that by a mean 0.04 eV (3%), and lowered no highest saddle by over 0.05 eV, but in two it found only a barrier 0.3 or 0.5 eV (5 or 48%) higher. Of eight with a partial or stray path, it lowered one by 1.05 eV (75% of those barriers' mean). Of 11 with no barrier, it gave a saddle in one. ", "Energies are electronic ones, extrapolated to no smearing, with no zero-point, thermal or entropy terms and no spin–orbit coupling. They hold for this slab and coverage, and the slab's size wasn't varied for this case."], "reacting_bonds": {"mechanism_searched": "The reacting Ge atom gains Br, and the H atom from which it parts gains H.", "site_and_mechanism": "directly", "bonds_to_form": ["Ge49–Br85", "H73–H86"], "bonds_to_break": ["Br85–H86", "Ge49–H73"]}, "outcome": "One saddle was found on the path.", "values": [{"quantity": "barrier", "definition": "The energy of the saddle less that of the path's start.", "eV": {"r²SCAN+rVV10": 1.13, "CCSD(T) on a cluster": 1.46, "HSE06-D3(BJ)": 1.2, "rev-vdW-DF2": 0.98, "RPBE": 1.13, "ωB97M-V on a cluster": 1.32}, "agreement": "The slab's 3 methods with dispersion span 0.22 eV, or 19% of r²SCAN+rVV10's value.", "zero_point_term_to_add_eV": {"r²SCAN+rVV10": -0.02}}, {"quantity": "saddle's energy from the gas", "definition": "The energy of the saddle less that of the reactants apart. It's negative where the saddle lies below the gas's level.", "eV": {"r²SCAN+rVV10": 0.97, "CCSD(T) on a cluster": 1.3, "HSE06-D3(BJ)": 0.99, "rev-vdW-DF2": 0.81, "RPBE": 1.19, "ωB97M-V on a cluster": 1.17}, "agreement": "The slab's 3 methods with dispersion agree on the sign, and span 0.18 eV, or 19% of r²SCAN+rVV10's value. RPBE, without dispersion, has the same sign as r²SCAN+rVV10.", "zero_point_term_to_add_eV": {"r²SCAN+rVV10": 0.0}}, {"quantity": "reverse barrier", "definition": "The energy of the saddle less that of the path's end.", "eV": null, "withheld_because": ["At the path's end what leaves is wedged in the surface, and its way out wasn't calculated."]}, {"quantity": "largest rise", "definition": "Each method's own largest rise from one state to a later one, between the reactants and the products, among the states that it calculated. In r²SCAN+rVV10 it's from the path's start to the saddle.", "eV": {"r²SCAN+rVV10": 1.13, "CCSD(T) on a cluster": 1.46, "HSE06-D3(BJ)": 1.2, "rev-vdW-DF2": 0.98, "RPBE": 1.19, "ωB97M-V on a cluster": 1.32}, "agreement": "The slab's 3 methods with dispersion span 0.22 eV, or 19% of r²SCAN+rVV10's value.", "zero_point_term_to_add_eV": {"r²SCAN+rVV10": -0.02}}, {"quantity": "adsorption energy", "definition": "The energy of the path's start less that of the reactants apart. It's negative where the gas binds, before it reacts. Only places near the reacting sites were searched.", "eV": {"r²SCAN+rVV10": -0.16, "CCSD(T) on a cluster": -0.16, "HSE06-D3(BJ)": -0.22, "rev-vdW-DF2": -0.17, "RPBE": 0.05, "ωB97M-V on a cluster": -0.15}, "agreement": "The slab's 3 methods with dispersion agree on the sign, and span 0.06 eV, or 38% of r²SCAN+rVV10's value. RPBE, without dispersion, has the opposite sign to r²SCAN+rVV10.", "zero_point_term_to_add_eV": {"r²SCAN+rVV10": 0.02}}, {"quantity": "reaction energy", "definition": "The energy of the products apart less that of the reactants apart. It's negative where the step releases energy. The surface after was relaxed from this path's end, and may not be in its lowest form.", "eV": {"r²SCAN+rVV10": -0.9, "CCSD(T) on a cluster": -0.86, "HSE06-D3(BJ)": -0.92, "rev-vdW-DF2": -0.95, "RPBE": -0.61, "ωB97M-V on a cluster": -0.88}, "agreement": "The slab's 3 methods with dispersion agree on the sign, and span 0.05 eV, or 6% of r²SCAN+rVV10's value. RPBE, without dispersion, has the same sign as r²SCAN+rVV10.", "zero_point_term_to_add_eV": {"r²SCAN+rVV10": -0.07}}, {"quantity": "reaction energy before anything leaves", "definition": "The energy of the path's end less that of the reactants apart.", "eV": null, "withheld_because": ["At the path's end what leaves is wedged in the surface, and its way out wasn't calculated."]}, {"quantity": "desorption energy of what leaves", "definition": "The energy of the products apart less that of the path's end. It includes the surface's relaxation afterwards, and no barrier to it was searched for.", "eV": null, "withheld_because": ["At the path's end what leaves is wedged in the surface, and its way out wasn't calculated."]}], "rate_constants": {"about": "log₁₀ of rates in s⁻¹ over one saddle at one site, by harmonic transition-state theory. Each takes its method's energies, and r²SCAN+rVV10's quantum vibrations of the atoms that the zero-point terms cover, with those under 50 cm⁻¹ raised to that. The spread is that of the methods with dispersion. It isn't the whole error, since tunnelling, other paths, anharmonic motion and the other atoms' entropy are left out. None is given where a barrier is too low for the theory, or from a molecule that the method binds by under 3kT. They haven't been checked against measurements, and aren't rates of growth or etching.", "tables": [{"of": "From the gas over the saddle. It's for a free site and an ideal gas at 1 Torr, and holds while adsorbed molecules mostly desorb again. None is given where they would mostly fill the site.", "rates": [{"celsius": 25, "log10_per_second": {"r²SCAN+rVV10": -13.3, "CCSD(T) on a cluster": -18.9, "HSE06-D3(BJ)": -13.6, "rev-vdW-DF2": -10.7, "RPBE": -17.0, "ωB97M-V on a cluster": -16.7}, "spread_in_decades": 8.2}, {"celsius": 250, "log10_per_second": {"r²SCAN+rVV10": -6.1, "CCSD(T) on a cluster": -9.3, "HSE06-D3(BJ)": -6.3, "rev-vdW-DF2": -4.6, "RPBE": -8.2, "ωB97M-V on a cluster": -8.1}, "spread_in_decades": 4.7}, {"celsius": 600, "log10_per_second": {"r²SCAN+rVV10": -2.2, "CCSD(T) on a cluster": -4.1, "HSE06-D3(BJ)": -2.3, "rev-vdW-DF2": -1.3, "RPBE": -3.4, "ωB97M-V on a cluster": -3.3}, "spread_in_decades": 2.8}]}, {"of": "From the path's start over the saddle. The molecule can desorb instead, so this doesn't rank gases by how readily they react.", "rates": [{"celsius": 25, "log10_per_second": {"r²SCAN+rVV10": -6.2, "CCSD(T) on a cluster": -11.8, "HSE06-D3(BJ)": -7.4, "rev-vdW-DF2": -3.7, "RPBE": null, "ωB97M-V on a cluster": -9.5}, "spread_in_decades": 8.1}, {"celsius": 250, "log10_per_second": {"r²SCAN+rVV10": 1.9, "CCSD(T) on a cluster": -1.3, "HSE06-D3(BJ)": 1.2, "rev-vdW-DF2": 3.3, "RPBE": null, "ωB97M-V on a cluster": null}}]}]}, "notes": ["A separate search over sites and conformers found no product of this equation alone that lies more than 0.05 eV below this path's."], "states": {"about": "All of these are r²SCAN+rVV10's, unless a key names another method. An atom's number is its place in the cell, and a bonded neighbour is any atom within about 1.3 times the sum of the covalent radii, which at a saddle can be a mere contact. Energies count from the surface before the step, with any arriving gas far away. An imaginary wavenumber is from DFT's curvature along a direction that the optimiser's model gave, so its size is roughly a lower limit. Stiff vibrations are the harmonic ones above 1300 cm⁻¹, of the atoms around the reacting bonds alone. A slab's gap and edges are those of the whole thin slab at its k-points, surface states and underside included, so they aren't the material's own. Those points omit Γ, so they can overstate even the slab's gap, and serve only to compare states. Where a molecule has no bound empty level, its LUMO is a state of its box. The dipole is the whole cell's, and is positive where its positive end is on top. Bader's charges are left out where their basins were doubtful, and on a slab with covalent bonds between like atoms, where their signs can mislead. Hirshfeld's are on another scale, and are usually several times smaller. ", "in_order": [{"state": "the surface before the step", "is": "a minimum", "lengths_Å": {"Ge49–H73": 1.54}, "stiff_vibrations_per_cm": [2040, 2063, 2066], "bonded_neighbours_Å": {"Ge49": "H73 1.54, Ge57 2.43, Ge55 2.43, Ge45 2.44", "H73": "Ge49 1.54"}, "hirshfeld_charges_e": {"Ge49": 0.06, "H73": -0.06}, "gap_eV": {"r²SCAN+rVV10": 2.13, "HSE06-D3(BJ)": 2.47}, "band_edges_from_the_vacuum_eV": {"r²SCAN+rVV10": {"highest_filled": -4.97, "lowest_empty": -2.84}, "HSE06-D3(BJ)": {"highest_filled": -5.15, "lowest_empty": -2.68}}, "dipole_e_Å": -0.01}, {"state": "the arriving gas", "is": "a molecule of HBr", "lengths_Å": {"Br85–H86": 1.42}, "stiff_vibrations_per_cm": [2650], "bonded_neighbours_Å": {"Br85": "H86 1.42", "H86": "Br85 1.42"}, "hirshfeld_charges_e": {"Br85": -0.09, "H86": 0.09}, "homo_lumo_gap_eV": {"r²SCAN+rVV10": 6.77, "HSE06-D3(BJ)": 7.31}}, {"state": "the path's start", "is": "a minimum", "energy_eV": -0.16, "lengths_Å": {"Ge49–Br85": 4.3, "H73–H86": 1.73, "Br85–H86": 1.44, "Ge49–H73": 1.56}, "stiff_vibrations_per_cm": [1942, 2068, 2073, 2427], "bonded_neighbours_Å": {"Ge49": "H73 1.56, Ge57 2.43, Ge45 2.43, Ge55 2.43", "H73": "Ge49 1.56", "Br85": "H86 1.44", "H86": "Br85 1.44"}, "hirshfeld_charges_e": {"Ge49": 0.06, "H73": -0.06, "Br85": -0.07, "H86": 0.05}, "gap_eV": {"r²SCAN+rVV10": 2.13, "HSE06-D3(BJ)": 2.47}, "dipole_e_Å": -0.19}, {"state": "the saddle", "is": "a saddle", "energy_eV": 0.97, "lengths_Å": {"Ge49–Br85": 2.95, "H73–H86": 0.85, "Br85–H86": 1.97, "Ge49–H73": 1.93}, "angles_deg": {"H86–Br85–Ge49": 45, "H73–Ge49–Br85": 66, "Br85–H86–H73": 162, "Ge49–H73–H86": 88}, "imaginary_wavenumber_per_cm": 747, "stiff_vibrations_per_cm": [2113, 2115, 2688], "bonded_neighbours_Å": {"Ge49": "H73 1.93, Ge55 2.43, Ge57 2.43, Ge45 2.48, Br85 2.95", "H73": "H86 0.85, Ge49 1.93", "Br85": "Ge49 2.95", "H86": "H73 0.85"}, "hirshfeld_charges_e": {"Ge49": 0.16, "H73": -0.03, "Br85": -0.29, "H86": 0.0}, "gap_eV": {"r²SCAN+rVV10": 1.65, "HSE06-D3(BJ)": 2.03}, "dipole_e_Å": -0.64}, {"state": "the path's end", "is": "a minimum", "energy_eV": -0.3, "lengths_Å": {"Ge49–Br85": 2.39, "H73–H86": 0.75, "Br85–H86": 2.44, "Ge49–H73": 3.06}, "stiff_vibrations_per_cm": [2079, 2081, 4263], "bonded_neighbours_Å": {"Ge49": "Br85 2.39, Ge55 2.42, Ge57 2.42, Ge45 2.50", "H73": "H86 0.75", "Br85": "Ge49 2.39", "H86": "H73 0.75"}, "hirshfeld_charges_e": {"Ge49": 0.1, "H73": -0.06, "Br85": -0.11, "H86": -0.03}, "gap_eV": {"r²SCAN+rVV10": 2.01, "HSE06-D3(BJ)": 2.37}, "dipole_e_Å": -0.22}, {"state": "the surface after the step", "is": "a minimum", "lengths_Å": {"Ge49–Br85": 2.36}, "stiff_vibrations_per_cm": [2074, 2077], "bonded_neighbours_Å": {"Ge49": "Br85 2.36, Ge57 2.43, Ge55 2.43, Ge45 2.45", "Br85": "Ge49 2.36"}, "hirshfeld_charges_e": {"Ge49": 0.09, "Br85": -0.11}, "gap_eV": {"r²SCAN+rVV10": 2.11, "HSE06-D3(BJ)": 2.46}, "band_edges_from_the_vacuum_eV": {"r²SCAN+rVV10": {"highest_filled": -5.21, "lowest_empty": -3.1}, "HSE06-D3(BJ)": {"highest_filled": -5.39, "lowest_empty": -2.93}}, "dipole_e_Å": -0.19}, {"state": "the leaving gas", "is": "a molecule of H₂", "lengths_Å": {"H73–H86": 0.74}, "stiff_vibrations_per_cm": [4382], "bonded_neighbours_Å": {"H73": "H86 0.74", "H86": "H73 0.74"}, "hirshfeld_charges_e": {"H73": 0.0, "H86": 0.0}, "homo_lumo_gap_eV": {"r²SCAN+rVV10": 10.86, "HSE06-D3(BJ)": 11.46}}]}, "structures": {"about": "Positions in Å of the reacting groups and the atoms that hold them, with the vacuum along +z. The minima and saddles are r²SCAN+rVV10's. The slab is periodic in its plane, so two bonded atoms may be printed a cell apart.", "the path's start": "Ge45 6.01 -0.01 13.21; Ge49 6.01 1.43 15.17; Ge55 3.99 2.79 15.23; Ge57 8.01 2.81 15.21; H73 6.04 0.49 16.42; Br85 4.13 0.53 18.93; H86 4.97 0.51 17.77", "the saddle": "Ge45 6.00 0.02 13.23; Ge49 6.01 1.56 15.18; Ge55 3.94 2.84 15.25; Ge57 8.07 2.84 15.25; H73 6.00 -0.14 16.09; Br85 6.02 1.77 18.13; H86 6.01 0.29 16.83", "the path's end": "Ge45 6.00 0.00 13.35; Ge49 6.00 1.65 15.24; Ge55 3.94 2.92 15.18; Ge57 8.06 2.92 15.18; H73 6.00 -1.40 15.58; Br85 6.00 0.97 17.52; H86 6.00 -1.13 16.28"}, "run_times": ["search for the step's paths with the learned potential PET-MAD and D3(BJ) (86 atoms): 876 s on 16 vCPUs (AMD EPYC).", "starts for a second search with the learned potential PET-MAD and D3(BJ) (86 atoms): 214 s on 8 vCPUs (AMD EPYC).", "searches for saddles and their ends with a learned potential, and not DFT (86 atoms): 14 s on one shared H100.", "single points on a second search's paths with the learned potential PET-MAD and D3(BJ) (86 atoms): 45 s on 4 vCPUs (AMD EPYC).", "search for the lowest product with the learned potential PET-MAD and D3(BJ) (86 atoms): 95 s on 16 vCPUs (AMD EPYC).", "first guesses at the step's saddles with the learned potential PET-MAD and D3(BJ) (86 atoms): 140 s on 16 vCPUs (Intel Xeon).", "relaxations with a learned potential, and not DFT (84 atoms): 10 s on one shared H100.", "checks of the proposed structures with the learned potential PET-MAD and D3(BJ) (86 atoms): 19 s on 8 vCPUs (Intel Xeon).", "single points of a molecule or a capped cluster in HSE06-D3(BJ), ωB97M-V, r²SCAN+rVV10, in a triple-zeta basis, in PySCF, 7 runs (2 to 16 atoms): 6 to 185 s each on 8 vCPUs (AMD EPYC, Intel Xeon).", "CCSD(T) of a molecule or a capped cluster in a triple-zeta basis, with MP2 in a quadruple-zeta one, in PySCF, 5 runs (14 to 16 atoms): 302 to 1,089 s each on 16 vCPUs (AMD EPYC, Intel Xeon).", "CCSD(T) of a molecule or a capped cluster in a triple-zeta basis, with MP2 in a quadruple-zeta one, in PySCF, 2 runs (2 atoms): 6 to 9 s each on 8 vCPUs (AMD EPYC, Intel Xeon)."]}